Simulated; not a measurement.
{"title": "Dissociative adsorption, on bare Ag(111): H₂O dissociates at a bond to H", "sort": "dissociative adsorption", "process": "Steps of this sort occur in chemical vapour and atomic layer deposition. These molecules and this surface are one of many combinations that were calculated for comparison, and need not be a working process.", "equation": "H₂O → OH* + H*", "notation": "A star marks what is bound to the surface.", "surface": "bare Ag(111)", "molecules": ["H₂O, water"], "series": [{"series": "on several surfaces: H₂O dissociates at a bond to H", "what_changes": "the surface", "here": "bare Ag(111)"}, {"series": "on bare Ag(111): HY dissociates at a bond to H", "what_changes": "the molecule HY", "here": "H₂O"}], "method": {"slab": "The slab was cut from the bulk crystal, with 4 atomic layers. The lowest 2 are held at the bulk's places. The cell has r²SCAN+rVV10's own lattice constants. For this record DFT relaxed all but the 32 held atoms of the slab's 64 (Ag₆₄), in a periodic cell of 11.53 by 11.53 Å at 120° (1.15 nm²) that is 22.5 Å high.", "dft": "Plane-wave PAW DFT in our DFT code, with a cutoff of 540 eV (around which the plane waves fade out), a 4×4 mesh of k-points shifted from Γ by 0.5 and 0.5 of a step, Gaussian smearing of 0.2 eV and a dipole correction. Each gas is one molecule in a box, at the same cutoff. Structures were converged on r²SCAN+rVV10's own forces, to 0.03 eV/Å unless a doubt says otherwise, by our optimiser, in which a learned potential only chooses the next point. Each energy is then a single point with a search for lower electronic states, magnetic ones included. The values in rev-vdW-DF2 and RPBE are such single points on r²SCAN+rVV10's structures, and not those methods' own minima or saddles. RPBE has no dispersion term, so can put a state that dispersion binds, as it does a large adsorbed molecule, far too high.", "search": "Paths were searched with the potential PET-MAD (PET-MAD-S 1.6, learned from r²SCAN without spin), with D3(BJ) added. From 2 choices of reacting atoms it relaxed 201 poses with the bonds half made, tried to climb from 13 of them to saddles, and drove the bonds from 20 other starts, and found 20 paths, repeats included. The choices were of these sorts: over one Ag atom; with the molecule's H brought to an Ag atom bonded to nine Ag, and its O to an Ag atom bonded to nine Ag. A second learned potential made 129 further searches for saddles and relaxed 200 poses of the adsorbed gas. The path that is given began as the second potential's proposal. 5 of the lowest paths were then tried in DFT. The record gives one that runs downhill from the gas if there is one, and otherwise the lowest, preferring those without side reactions. Each saddle has a negative curvature in DFT, and was followed down on both sides. A lower path, or another reaction altogether, may exist. Any barrier between the gas and the path's start wasn't searched for in DFT.", "zero_point_terms": "They are harmonic, from the vibrations of 4 atoms at and around the reacting bonds, with all the others held. Each is for r²SCAN+rVV10's own states, and needn't suit a method whose value is between others.", "warnings": "The optimiser's points go through the program's interface for dynamics, which can warn of a trajectory's energy whenever the search jumps to an unrelated structure. A real change of electronic state at a given structure shows against its single point, and is then listed as a doubt."}, "known_errors": ["This sort of step missed our check against measurements. Against 10 barriers from the gas to the dissociation of H₂, CH₄ and NH₃ on elemental metals, derived from experiments, r²SCAN+rVV10 was off by 0.34 eV on average (55% of their mean size), and too low in 9. Of 24 differences over 0.3 eV between those cases, r²SCAN+rVV10 had the right sign in 24, and was off by 0.26 eV (35%) on average. Most of the references are for a rigid face, where ours relaxes. That of H₂ on Ru is on the way in from the gas, where ours is a later saddle. No precursor was checked.", "In 97 random steps of this kind, searched with one potential, a second search with twice the tries found a path more than 0.1 eV lower, or one with no barrier, in 16, where barriers averaged 0.9 eV. Three slower ones hadn't ended, and neither search can find a mechanism that wasn't among its routes.", "On our structures, mostly of non-metals, VASP's single points repeated 133 of r²SCAN+rVV10's barriers to 0.008 eV on average (1% of their mean size), and 159 reaction energies to 0.012 eV (1%). A finer k-mesh moved such values by under 0.01 eV on average (under 1%), and by 0.17 eV at most.", "Energies are electronic ones, extrapolated to no smearing, with no zero-point, thermal or entropy terms and no spin–orbit coupling. They hold for this slab and coverage, and the slab's size wasn't varied for this case."], "reacting_bonds": {"site_and_mechanism": "over one Ag atom", "bonds_to_break": ["H66–O65"], "pairs_that_the_search_drew_together": ["H66–Ag53", "O65–Ag53"]}, "outcome": "One saddle was found on the path.", "values": [{"quantity": "barrier", "definition": "The energy of the saddle less that of the path's start.", "eV": {"r²SCAN+rVV10": 1.65, "rev-vdW-DF2": 1.68, "RPBE": 1.94}, "agreement": "The slab's 2 methods with dispersion span 0.03 eV, or 2% of r²SCAN+rVV10's value.", "zero_point_term_to_add_eV": {"r²SCAN+rVV10": -0.23}}, {"quantity": "saddle's energy from the gas", "definition": "The energy of the saddle less that of the reactants apart. It's negative where the saddle lies below the gas's level.", "eV": {"r²SCAN+rVV10": 1.3, "rev-vdW-DF2": 1.44, "RPBE": 2.0}, "agreement": "The slab's 2 methods with dispersion agree on the sign, and span 0.14 eV, or 11% of r²SCAN+rVV10's value. RPBE, without dispersion, has the same sign as r²SCAN+rVV10.", "zero_point_term_to_add_eV": {"r²SCAN+rVV10": -0.18}}, {"quantity": "reverse barrier", "definition": "The energy of the saddle less that of the path's end.", "eV": {"r²SCAN+rVV10": 0.48, "rev-vdW-DF2": 0.35, "RPBE": 0.35}, "agreement": "The slab's 2 methods with dispersion span 0.13 eV, or 27% of r²SCAN+rVV10's value.", "zero_point_term_to_add_eV": {"r²SCAN+rVV10": -0.05}}, {"quantity": "largest rise", "definition": "Each method's own largest rise from one state to a later one, between the reactants and the products, among the states that it calculated. In r²SCAN+rVV10 it's from the path's start to the saddle.", "eV": {"r²SCAN+rVV10": 1.65, "rev-vdW-DF2": 1.68, "RPBE": 2.0}, "agreement": "The slab's 2 methods with dispersion span 0.03 eV, or 2% of r²SCAN+rVV10's value.", "zero_point_term_to_add_eV": {"r²SCAN+rVV10": -0.23}}, {"quantity": "adsorption energy", "definition": "The energy of the path's start less that of the reactants apart. It's negative where the gas binds, before it reacts. Only places near the reacting sites were searched.", "eV": {"r²SCAN+rVV10": -0.35, "rev-vdW-DF2": -0.24, "RPBE": 0.05}, "agreement": "The slab's 2 methods with dispersion agree on the sign, and span 0.11 eV, or 31% of r²SCAN+rVV10's value. RPBE, without dispersion, has the opposite sign to r²SCAN+rVV10.", "zero_point_term_to_add_eV": {"r²SCAN+rVV10": 0.05}}, {"quantity": "reaction energy", "definition": "The energy of the path's end less that of the reactants apart. It's negative where the step releases energy. The product is the minimum in which this path ends, and may not be the lowest.", "eV": {"r²SCAN+rVV10": 0.82, "rev-vdW-DF2": 1.09, "RPBE": 1.65}, "agreement": "The slab's 2 methods with dispersion agree on the sign, and span 0.27 eV, or 33% of r²SCAN+rVV10's value. RPBE, without dispersion, has the same sign as r²SCAN+rVV10.", "zero_point_term_to_add_eV": {"r²SCAN+rVV10": -0.13}}, {"quantity": "reaction energy to the lowest product found", "definition": "The same equation's energy, to the lowest product of a separate search over sites and conformers, which a learned potential proposed and DFT relaxed. No path to that product was calculated. This case's series take this value. Its route or site, before it relaxed: with the molecule's H brought to an Ag atom bonded to nine Ag, and its O to an Ag atom bonded to nine Ag. In it O65 is bonded to H67, Ag64, Ag63 and Ag52; H66 is bonded to Ag56, Ag57 and Ag53.", "eV": {"r²SCAN+rVV10": 0.35, "rev-vdW-DF2": 0.66, "RPBE": 1.27}, "agreement": "The slab's 2 methods with dispersion agree on the sign, and span 0.31 eV, or 89% of r²SCAN+rVV10's value. RPBE, without dispersion, has the same sign as r²SCAN+rVV10."}], "rate_constants": {"about": "log₁₀ of rates in s⁻¹ over one saddle at one site, by harmonic transition-state theory. Each takes its method's energies, and r²SCAN+rVV10's quantum vibrations of the atoms that the zero-point terms cover, with those under 50 cm⁻¹ raised to that. The spread is that of the methods with dispersion. It isn't the whole error, since tunnelling, other paths, anharmonic motion and the other atoms' entropy are left out. None is given where a barrier is too low for the theory, or from a molecule that the method binds by under 3kT. They haven't been checked against measurements, and aren't rates of growth or etching.", "tables": [{"of": "From the gas over the saddle. It's for a free site and an ideal gas at 1 Torr, and holds while adsorbed molecules mostly desorb again. None is given where they would mostly fill the site.", "rates": [{"celsius": 100, "log10_per_second": {"r²SCAN+rVV10": -12.3, "rev-vdW-DF2": -14.2, "RPBE": -21.7}, "spread_in_decades": 1.9}, {"celsius": 200, "log10_per_second": {"r²SCAN+rVV10": -9.1, "rev-vdW-DF2": -10.5, "RPBE": -16.5}, "spread_in_decades": 1.4}, {"celsius": 300, "log10_per_second": {"r²SCAN+rVV10": -6.9, "rev-vdW-DF2": -8.1, "RPBE": -13.0}, "spread_in_decades": 1.2}, {"celsius": 400, "log10_per_second": {"r²SCAN+rVV10": -5.3, "rev-vdW-DF2": -6.4, "RPBE": -10.5}, "spread_in_decades": 1.1}]}, {"of": "From the path's start over the saddle. The molecule can desorb instead, so this doesn't rank gases by how readily they react.", "rates": [{"celsius": 100, "log10_per_second": {"r²SCAN+rVV10": -7.7, "rev-vdW-DF2": -8.1, "RPBE": null}, "spread_in_decades": 0.4}, {"celsius": 200, "log10_per_second": {"r²SCAN+rVV10": -3.6, "rev-vdW-DF2": -4.0, "RPBE": null}, "spread_in_decades": 0.4}, {"celsius": 300, "log10_per_second": {"r²SCAN+rVV10": -1.0, "rev-vdW-DF2": -1.3, "RPBE": null}, "spread_in_decades": 0.3}, {"celsius": 400, "log10_per_second": {"r²SCAN+rVV10": 0.9, "rev-vdW-DF2": 0.6, "RPBE": null}, "spread_in_decades": 0.3}]}, {"of": "Backwards from the path's end over the saddle.", "rates": [{"celsius": 100, "log10_per_second": {"r²SCAN+rVV10": 6.6, "rev-vdW-DF2": 8.4, "RPBE": 8.4}, "spread_in_decades": 1.8}, {"celsius": 200, "log10_per_second": {"r²SCAN+rVV10": 7.9, "rev-vdW-DF2": 9.3, "RPBE": 9.3}, "spread_in_decades": 1.4}, {"celsius": 300, "log10_per_second": {"r²SCAN+rVV10": 8.7, "rev-vdW-DF2": 9.9, "RPBE": 9.9}, "spread_in_decades": 1.2}, {"celsius": 400, "log10_per_second": {"r²SCAN+rVV10": 9.3, "rev-vdW-DF2": 10.3, "RPBE": 10.3}, "spread_in_decades": 1.0}]}]}, "states": {"about": "All of these are r²SCAN+rVV10's, unless a key names another method. An atom's number is its place in the cell, and a bonded neighbour is any atom within about 1.3 times the sum of the covalent radii, which at a saddle can be a mere contact. Energies count from the surface before the step, with any arriving gas far away. An imaginary wavenumber is from DFT's curvature along a direction that the optimiser's model gave, so its size is a lower limit. Stiff vibrations are the harmonic ones above 1300 cm⁻¹, of the atoms around the reacting bonds alone. Where a molecule has no bound empty level, its LUMO is a state of its box. A d band's centre is taken from 10 eV below the Fermi level to 5 eV above. The dipole is the whole cell's, and is positive where its positive end is on top.", "in_order": [{"state": "the surface before the step", "is": "a minimum", "bonded_neighbours_Å": {"Ag53": "9 Ag at 2.87 to 2.88"}, "bader_charges_e": {"Ag53": -0.02}, "work_function_eV": 4.51, "d_band_centres_from_the_fermi_level_eV": {"Ag53": -4.42}, "dipole_e_Å": 0.0}, {"state": "the arriving gas", "is": "a molecule of H₂O", "lengths_Å": {"H66–O65": 0.96}, "stiff_vibrations_per_cm": [1642, 3811, 3913], "bonded_neighbours_Å": {"O65": "H66 0.96, H67 0.96", "H66": "O65 0.96"}, "bader_charges_e": {"O65": -1.13, "H66": 0.57}, "homo_lumo_gap_eV": {"r²SCAN+rVV10": 7.22}}, {"state": "the path's start", "is": "a minimum", "energy_eV": -0.35, "lengths_Å": {"H66–O65": 0.97, "H66–Ag53": 4.45, "O65–Ag53": 3.96}, "stiff_vibrations_per_cm": [1617, 3729, 3829], "bonded_neighbours_Å": {"Ag53": "9 Ag at 2.87 to 2.90", "O65": "H67 0.96, H66 0.97", "H66": "O65 0.97"}, "bader_charges_e": {"Ag53": -0.01, "O65": -1.15, "H66": 0.58, "sum over the atoms from the gas": 0.01}, "work_function_eV": 4.2, "dipole_e_Å": 0.2}, {"state": "the saddle", "is": "a saddle", "energy_eV": 1.3, "lengths_Å": {"H66–O65": 1.57, "H66–Ag53": 2.05, "O65–Ag53": 2.44}, "imaginary_wavenumber_per_cm": 1087, "stiff_vibrations_per_cm": [3726], "bonded_neighbours_Å": {"Ag53": "H66 2.05, 9 Ag at 2.78 to 3.18", "O65": "H67 0.97, Ag58 2.39", "H66": "Ag56 1.96, Ag53 2.05"}, "bader_charges_e": {"Ag53": 0.14, "O65": -1.12, "H66": 0.06, "sum over the atoms from the gas": -0.51}, "work_function_eV": 4.35, "dipole_e_Å": 0.1, "other_bonds_since_the_reactants": "Ag56–H66 and Ag58–O65 formed"}, {"state": "the path's end", "is": "a minimum", "energy_eV": 0.82, "lengths_Å": {"H66–O65": 2.47, "H66–Ag53": 2.01, "O65–Ag53": 2.43}, "stiff_vibrations_per_cm": [1333, 3798], "bonded_neighbours_Å": {"Ag53": "H66 2.01, 9 Ag at 2.84 to 3.09", "O65": "H67 0.96, Ag58 2.17, Ag57 2.42", "H66": "Ag56 1.75, Ag53 2.01, Ag57 2.02"}, "bader_charges_e": {"Ag53": 0.21, "O65": -1.17, "H66": -0.2, "sum over the atoms from the gas": -0.82}, "work_function_eV": 4.45, "dipole_e_Å": 0.05, "other_bonds_since_the_reactants": "Ag56–H66, Ag57–O65, Ag57–H66 and Ag58–O65 formed"}]}, "structures": {"about": "Positions in Å of the reacting groups and the atoms that hold them, with the vacuum along +z. The slab is periodic in its plane, so two bonded atoms may be printed a cell apart. The minima and saddles are r²SCAN+rVV10's.", "the path's start": "Ag53 2.86 6.66 13.03; Ag56 4.31 4.15 13.03; Ag57 5.75 6.66 13.06; Ag58 4.31 9.17 13.04; O65 5.88 6.52 15.59; H66 6.26 5.65 15.73; H67 6.59 7.14 15.82", "the saddle": "Ag53 2.73 6.62 13.01; Ag56 4.32 4.23 13.13; Ag57 5.91 6.62 13.02; Ag58 4.32 9.17 13.11; O65 4.31 7.38 14.70; H66 4.31 5.92 14.11; H67 4.32 7.38 15.66", "the path's end": "Ag53 2.84 6.61 13.19; Ag56 4.32 4.05 13.03; Ag57 5.80 6.61 13.20; Ag58 4.32 9.32 13.00; O65 4.32 7.89 14.63; H66 4.31 5.50 14.00; H67 4.34 8.20 15.54"}, "run_times": ["search for the step's paths with the learned potential PET-MAD and D3(BJ) (67 atoms): 1,039 s on 16 vCPUs (Intel Xeon).", "first guesses at the step's saddles with the learned potential PET-MAD and D3(BJ) (67 atoms): 200 s on 16 vCPUs (AMD EPYC).", "searches for saddles and their ends with a learned potential, and not DFT, 3 runs (67 atoms): 27 to 109 s each on one shared H100.", "turning groups about their bonds, with no energies: 2 s on 4 vCPUs (AMD EPYC).", "relaxations with a learned potential, and not DFT, 2 runs (67 atoms): 22 to 28 s each on one shared H100.", "checks of the proposed structures with the learned potential PET-MAD and D3(BJ), 2 runs (67 atoms): 20 to 66 s each on 8 vCPUs (AMD EPYC, Intel Xeon).", "r²SCAN+rVV10 relaxation in our DFT code, with the learned potential PET-MAD choosing the steps, 7 runs (64 to 67 atoms): 110 to 468 s each on 16 vCPUs (AMD EPYC, Intel Xeon).", "r²SCAN+rVV10 single point in our DFT code, with a search for lower electronic states, 10 runs (64 to 67 atoms): 519 to 1,913 s each on 16 vCPUs (AMD EPYC, AMD EPYC 9755, Intel Xeon).", "r²SCAN+rVV10 relaxation of a molecule in our DFT code, with the learned potential PET-MAD choosing the steps (3 atoms): 12 s on 8 vCPUs (AMD EPYC).", "r²SCAN+rVV10 single point of a molecule in our DFT code, with a search for lower electronic states (3 atoms): 15 s on 8 vCPUs (AMD EPYC).", "r²SCAN+rVV10 search for saddles and their ends in our DFT code, with the learned potential PET-MAD choosing the steps (67 atoms): 3,361 s on 16 vCPUs (Intel Xeon).", "search for the lowest product with the learned potential PET-MAD and D3(BJ) (67 atoms): 187 s on 16 vCPUs (AMD EPYC).", "rev-vdW-DF2 single point in our DFT code, with a search for lower electronic states, 2 runs (64 to 67 atoms): 267 to 479 s each on 16 vCPUs (AMD EPYC).", "RPBE single point in our DFT code, with a search for lower electronic states, 2 runs (64 to 67 atoms): 310 to 1,095 s each on 16 vCPUs (AMD EPYC, Intel Xeon).", "rev-vdW-DF2 single point of a molecule in our DFT code, with a search for lower electronic states (3 atoms): 11 s on 8 vCPUs (AMD EPYC).", "RPBE single point of a molecule in our DFT code, with a search for lower electronic states (3 atoms): 6 s on 8 vCPUs (AMD EPYC).", "rev-vdW-DF2 single points on 3 structures in our DFT code, with a search for lower electronic states (67 atoms): 1,670 s on 16 vCPUs (Intel Xeon).", "RPBE single points on 3 structures in our DFT code, with a search for lower electronic states (67 atoms): 956 s on 16 vCPUs (AMD EPYC).", "r²SCAN+rVV10 force constants by finite differences in our DFT code, 4 runs (64 to 67 atoms): 547 to 2,717 s each on 16 vCPUs (Intel Xeon).", "r²SCAN+rVV10 force constants by finite differences in our DFT code (3 atoms): 35 s on 8 vCPUs (AMD EPYC)."]}